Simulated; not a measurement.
{"subject": "a clean grain boundary", "material": "Re (hcp)", "boundary": "Σ7 (0001) twist boundary", "method": "Plane-wave PAW DFT in our DFT code, at 0 K, without vibrations or spin–orbit coupling. The cell is a periodic bicrystal of 84 atoms, with two equivalent boundaries about 13 Å apart. r²SCAN relaxed its atoms (to 0.01 eV/Å, from a shaken start in place of the program's test for saddles) and its third vector, with the other two held at r²SCAN's bulk lattice. The boundary's energy is the bicrystal's excess over the perfect crystal, on the same k-points in the plane. The work of separation is the energy to part one boundary into two faces in the same repeat, so it has no plastic work and no larger reconstruction. The faces are as the cut leaves them, and may keep part of the boundary. r²SCAN relaxed the faces on a coarser mesh, and their energy is on the bicrystal's. The values in PBEsol and RPBE are single points on r²SCAN's structures, scaled evenly to each method's own bulk volume. The bicrystal's mesh has 72 k-points, a Gaussian smearing of 0.15 eV is extrapolated to none, and the smooth cutoff's middle is 450 eV in r²SCAN, 450 eV in PBEsol and 450 eV in RPBE. The search for lower electronic states was on for these energies.", "search": "Potentials only proposed the structures. 1,183 trials, many with annealing, varied the grains' slide and the boundary's number of atoms, in repeats of up to 2 coincidence cells. Most ran on the learned potential NEP89, and the learned potential PET-MAD ranked the best. The first two searches, which were independent, ended on the same energy. r²SCAN relaxed 4 candidates, and this is the lowest that ended soundly, or the simplest within 0.003 J/m² plus 0.7% of it. The cut is the weakest that the potential found among 85 flat and wavy ones.", "lab_check": "This sort missed its lab check, of clean boundaries in metals. The median of three of our higher-energy boundaries stood for a polycrystal. The energies were measured hot, and ours are at 0 K. Works of separation are unchecked.", "our_tests": "These are of samples from all our crystals. Of 62 boundaries searched again, about three times as long and from other seeds, 4 fell by 3 to 5% in energy and no other by over 1%. In 30, grains 1.7 times as thick changed the energy by 1.3% on average (at most 6.5%), and the excess volume by 0.03 Å (10% of its mean). Relaxing 13 again, with no symmetry and the program's own tolerances and test for saddles, left 12 within 0.5%, while one grain of the other transformed. On six, VASP's r²SCAN was within 3% of our DFT code's in the work of separation, and in the energy within 4%, or 0.003 J/m² for a twin of 0.02.", "doubts": ["Some of these results are doubtful; see the notes after them."], "geometry": {"disorientation_deg": 21.8, "lower_grain's_directions": {"x": "[3-1-20]", "y": "[-15-40]"}, "r²SCAN_lattice_constants_A": [2.758, 2.758, 4.462], "in_series": ["twist on (0001), at 21.8° (the twist angle)"]}, "boundary_energy_J_m2": {"r²SCAN": 0.88, "PBEsol": 0.954, "RPBE": 0.854}, "work_of_separation_J_m2": {"r²SCAN": 4.68, "PBEsol": 5.01, "RPBE": 4.04}, "agreement": "The methods agree on the sign of the boundary's energy, and span 11% of r²SCAN's value. The methods agree on the sign of the work of separation, and span 21% of r²SCAN's value.", "r²SCAN_plain_faces": {"about": "r²SCAN relaxed the perfect crystal's slab, 14 Å thick or more and in its smallest repeat, at the flat cut on this plane that the potential found weakest. Where the grains' planes differ, it's the mean of their two slabs. The work to those faces is the work of that cleaving less the boundary's energy.", "work_of_cleaving_the_perfect_crystal_J_m2": 5.53, "work_of_separation_to_those_faces_J_m2": 4.65}, "r²SCAN_form": {"about": "A bond joins atoms within 3.32 Å. An atom is disturbed if its nearest shells, of twelve or more atoms, lie, as a root mean square, over a tenth of the shortest bond from their places in either grain. A hole's radius is the distance from its middle to the nearest nucleus. Counts are for one boundary.", "excess_volume_A3_per_A2": 0.06, "repeat_in_coincidence_cells": 1, "repeat's_area_A2": 46.1, "the_boundary's_plane_is": "no mirror or glide plane", "disturbed_atoms_per_nm2": 30.4, "net_bonds_missing_per_nm2": 2.2, "bonds_cut_in_separation_per_nm2": 43.4, "shortest_distances_A": {"bicrystal": {"Re–Re": 2.55}, "bulk": {"Re–Re": 2.74}}, "roomiest_hole's_radius_A": {"bicrystal": 1.99, "bulk": 1.94}}, "r²SCAN_sites": {"about": "The 7 most disturbed of the boundary's unlike sites, and then the bulk's.", "columns": ["element", "height_over_the_boundary_A", "in_each_repeat", "bonds", "shortest_bond_A", "mean_bond_A", "voronoi_volume_A3", "bader_charge_e"], "rows": [["Re", 1.16, 2, 12, 2.65, 2.74, 14.5, -0.05], ["Re", 1.23, 2, 12, 2.55, 2.8, 15.1, 0.01], ["Re", 1.19, 2, 12, 2.58, 2.8, 15.1, 0.0], ["Re", 1.16, 2, 11, 2.55, 2.77, 15.2, 0.0], ["Re", 1.09, 2, 12, 2.63, 2.77, 14.9, -0.03], ["Re", 1.14, 2, 12, 2.6, 2.77, 14.9, -0.02], ["Re", 1.16, 2, 12, 2.62, 2.76, 14.8, -0.03], ["Re", "bulk", null, 12, 2.74, 2.75, 14.7, 0.0]]}, "r²SCAN_other_forms": [{"repeat_in_coincidence_cells": 1, "boundary_energy_J_m2": 0.888, "excess_volume_A3_per_A2": 0.06}, {"repeat_in_coincidence_cells": 1, "boundary_energy_J_m2": 0.97, "excess_volume_A3_per_A2": 0.07}], "r²SCAN_structure": {"about": "The relaxed bicrystal, in Cartesian Å. One boundary lies at z = 13.45, and the other at about 0.", "cell": [[6.32, 3.649, 0.0], [-6.32, 3.649, 0.0], [-3.498, -1.238, 26.897]], "atoms": ["Re 1.93 2.85 1.09", "Re -3.48 3.99 1.14", "Re 3.73 4.95 1.16", "Re -0.91 3.37 1.16", "Re 0.21 0.76 1.16", "Re 1.11 5.34 1.19", "Re -1.56 6.12 1.23", "Re 0.72 3.90 3.35", "Re 3.43 3.38 3.35", "Re -1.04 1.80 3.36", "Re -3.75 2.37 3.36", "Re 1.66 1.32 3.37", "Re -1.94 4.45 3.37", "Re -0.12 6.50 3.40", "Re -1.66 5.99 5.60", "Re -0.75 3.39 5.61", "Re 1.06 5.47 5.61", "Re -3.46 3.90 5.62", "Re -2.56 1.30 5.64", "Re 0.14 0.79 5.64", "Re 1.96 2.87 5.64", "Re -1.96 4.43 7.81", "Re -6.46 2.86 7.81", "Re -3.76 2.35 7.81", "Re 3.46 3.40 7.83", "Re -1.06 1.83 7.84", "Re 0.75 3.91 7.84", "Re 1.66 1.30 7.85", "Re 0.12 0.80 10.05", "Re 1.94 2.85 10.08", "Re -1.66 5.98 10.08", "Re -2.57 1.28 10.09", "Re -5.28 1.85 10.09", "Re -3.43 3.92 10.09", "Re -0.72 3.40 10.10", "Re -4.76 4.82 12.22", "Re -1.11 1.96 12.26", "Re 0.91 3.93 12.29", "Re -6.53 2.89 12.29", "Re -3.73 2.34 12.29", "Re 3.48 3.31 12.31", "Re -1.93 4.45 12.36", "Re -5.18 2.78 14.54", "Re -3.46 0.74 14.59", "Re -1.59 5.92 14.61", "Re 2.11 1.85 14.61", "Re -2.51 3.23 14.61", "Re -0.61 1.09 14.64", "Re 0.04 3.79 14.68", "Re -5.49 4.35 16.80", "Re -6.39 1.75 16.80", "Re -2.79 4.83 16.80", "Re -1.93 0.17 16.81", "Re -3.72 2.25 16.82", "Re 1.69 3.29 16.82", "Re -0.99 2.74 16.85", "Re 0.21 3.82 19.05", "Re 2.01 1.72 19.05", "Re -0.69 1.20 19.06", "Re -3.40 0.68 19.07", "Re -1.60 5.90 19.08", "Re -2.50 3.30 19.09", "Re -5.21 2.77 19.09", "Re 1.71 3.29 21.25", "Re -1.00 2.76 21.26", "Re -1.90 0.16 21.26", "Re -6.42 1.73 21.28", "Re -2.80 4.86 21.29", "Re -5.51 4.33 21.29", "Re -3.71 2.24 21.30", "Re -2.50 3.32 23.50", "Re 0.22 3.80 23.52", "Re -5.19 2.77 23.52", "Re -7.89 2.24 23.54", "Re -0.71 1.23 23.54", "Re -3.43 0.66 23.54", "Re -4.33 5.35 23.55", "Re -3.54 2.27 25.67", "Re -2.89 4.97 25.71", "Re -5.61 4.21 25.73", "Re -0.99 2.83 25.73", "Re -1.91 0.14 25.74", "Re -6.36 1.67 25.76", "Re -4.64 -0.37 25.81"]}, "notes_on_the_results": {"doubts": ["With all its atoms free, the cleaved cell's thin grains or its second boundary changed, and r²SCAN's work of separation was 4.64 J/m². So the half of it around that boundary was held, which can leave the work a few per cent high.", "On the final mesh the cleaved cell has a force of 0.3 eV/Å left, counting its held atoms."]}, "run_times": ["search for the boundary's low forms, on the learned potential NEP89 (in LAMMPS) and the learned potential PET-MAD, 2 runs: 417 to 594 s each on 16 vCPUs (AMD EPYC, Intel Xeon).", "r²SCAN relaxation of the bulk, in our DFT code (2 atoms): 26 s on 16 vCPUs (AMD EPYC).", "r²SCAN relaxation of one form of the boundary, with single points of it and of the perfect crystal, in our DFT code, 3 runs (84 atoms): 541 to 848 s each on 16 vCPUs (Intel Xeon).", "r²SCAN relaxation of one form of the boundary, with single points of it and of the perfect crystal, in our DFT code (98 atoms): 30 s on one H100.", "r²SCAN single points of the bicrystal and the perfect crystal, in our DFT code (84 atoms): 2,129 s on 16 vCPUs (Intel Xeon).", "search for the weakest cut, on the learned potential PET-MAD, 2 runs (84 atoms): 90 to 147 s each on 16 vCPUs (AMD EPYC).", "r²SCAN relaxation and single point of the cleaved cell, in our DFT code (84 atoms): 1,852 s on 16 vCPUs (Intel Xeon).", "r²SCAN relaxation and single point of the cleaved cell, in our DFT code (84 atoms): 46 s on one H100.", "PBEsol relaxation of the bulk, in our DFT code (2 atoms): 17 s on 16 vCPUs (AMD EPYC).", "PBEsol single points of the bicrystal and the perfect crystal, in our DFT code (84 atoms): 39 s on one H100.", "PBEsol single point of the cleaved cell, in our DFT code (84 atoms): 31 s on one H100.", "RPBE relaxation of the bulk, in our DFT code (2 atoms): 18 s on 16 vCPUs (AMD EPYC).", "RPBE single points of the bicrystal and the perfect crystal, in our DFT code (84 atoms): 43 s on one H100.", "RPBE single point of the cleaved cell, in our DFT code (84 atoms): 33 s on one H100.", "r²SCAN single points of the bicrystal and the perfect crystal, in our DFT code, 2 runs (84 to 98 atoms): 46 to 80 s each on one H100.", "search for the perfect crystal's weakest flat cut, on the learned potential PET-MAD (8 atoms): 23 s on 8 vCPUs (AMD EPYC).", "r²SCAN relaxation and single point of the cleaved cell, in our DFT code (8 atoms): 76 s on 8 vCPUs (AMD EPYC)."]}